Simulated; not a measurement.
{"formula": "Ca2Ni3Ge", "space_group": "R-3m", "property": "band gap", "method": {"name": "HSE06, without phonons or spin–orbit coupling", "program": "dft", "known_error": "In our tests HSE06 closed several narrow gaps, of up to 0.3 eV, and an optical one of 0.75 eV. A zero can also be false where the real crystal has a lower symmetry."}, "structure": {"cell": {"a": 5.253, "c": 11.987}, "sites": [["Ca", "6c", 0, 0, 0.3748], ["Ni", "9d", 0.5, 0, 0.5], ["Ge", "3a", 0, 0, 0]], "relaxed_in": "r²SCAN", "starting_structure": "a calculated one from the Alexandria database"}, "values": {"band_gap_eV": 0.0}, "ground_state": {"method": "r²SCAN", "program": "dft", "energy_above_hull_meV_per_atom": 64, "band_gap_eV": 0.0, "magnetic_order": "none"}, "run_times": {"this_property": ["HSE06 single point with band energies (6 atoms, 175 k-points, bands at 9 k-points): 26 s on 16 vCPUs (Intel Xeon)."]}}